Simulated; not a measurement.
{"formula": "ErNi4Au", "space_group": "F-43m", "property": "electric field gradients and quadrupole couplings", "method": {"name": "r²SCAN", "program": "our DFT code", "known_error": "In our tests on 74 crystals, none a known magnet or with a U, 83 quadrupole couplings lay typically 10% from the measured ones, but small ones can be far off, and in four salts with nearly degenerate d orbitals Fe's Mössbauer splittings were mostly 1.6 to 3 times too large."}, "notes": ["The gradients are for atoms at rest. Vzz is the tensor's principal value of largest size. A coupling is the size of eQVzz/h, for the isotope's tabulated quadrupole moment Q (Stone, IAEA, INDC(NDS)-0833, 2021).", "Spin–orbit coupling is left out, which can move the gradients at and beside Au. In our tests it moved some heavy elements' by next to nothing, and Bi's in Bi₂Se₃ by over half.", "The gradient at Ni is less sure than the known error says. In our repeats of gradients over 0.3 × 10²¹ V/m² that passed our other checks, our DFT code's and VASP's sizes differed by over a quarter at 17 of 48 sites of Ni and 12 of 44 of Ir, against 4% of all others.", "The gradients are those of the magnetic state, whose order, uneven filling of the orbitals or slight distortion can give a site a gradient or an asymmetry that the structure's symmetry forbids. Where it makes a site's atoms differ, the largest is given. An NQR line leaves out the hyperfine field of that order, which would split it.", "In our tests on five metals of lanthanides with 4f in the core, each relaxed in both codes, our DFT code's and VASP's gradients at atoms other than the lanthanide and Pt differed by up to a quarter, and small ones and their asymmetries by more.", "Any hyperfine field from the 4f moments of Er is left out.", "The remaining notes are on the crystal's structure and ground state.", "Er is calculated as trivalent, with its 4f electrons held in the core, so their moment and levels are left out. Its PAW file is pslibrary's, regenerated with an added f projector that was set by agreement with VASP.", "The ground state's values with spin–orbit coupling are our DFT code's without it, plus the changes that VASP finds in r²SCAN, since our DFT code can't add it with our PAW files that hold 4f electrons in the core."], "caution": "Some of these results are doubtful; see the notes after them.", "values": {"sites": {"Er": {"Vzz_1e21_V_per_m2": 0.0}, "Ni": {"Vzz_1e21_V_per_m2": 0.26, "asymmetry": 0.0, "Vzz_axis": "along ⟨111⟩", "isotope": "61Ni", "quadrupole_coupling_size_MHz": 1.04, "highest_NQR_line_MHz": 0.518}, "Au": {"Vzz_1e21_V_per_m2": 0.0}}}, "structure": {"cell": {"a": 6.881}, "sites": [["Er", "4a", 0, 0, 0], ["Ni", "16e", 0.6242, 0.6242, 0.6242], ["Au", "4c", 0.25, 0.25, 0.25]], "relaxed_in": "r²SCAN", "starting_structure": "a calculated one from the Materials Project"}, "ground_state": {"method": "r²SCAN", "program": "our DFT code", "energy_above_hull_meV_per_atom": 12, "magnetic_order_without_4f_moments": "ferromagnetic"}, "notes_on_the_results": {"notes": ["At Ni, a coarser mesh of k-points changes the gradient by 5%.", "Among the atoms of Ni, Vzz lies along 4 different directions.", "By Löwdin's projections, Ni's d orbitals hold 8.87 electrons, and dxy + dx²−y² − (dxz + dyz)/2 − dz² is +0.16, with z along the axis of Vzz. These counts move charge from anions to cations, so they compare only between sites with like neighbours, and to about 0.03 electron. A positive imbalance makes Vzz more positive, but uneven p orbitals, which aren't counted, often outweigh it.", "The remaining notes are on the crystal's structure and ground state.", "DFT often gives a metal weak moments, outside its 4f shells, that the real one lacks, so this one's may not be real."]}, "run_times": {"this_property": ["Our DFT code, r²SCAN single point with electric field gradients (6 atoms, 17×17×17 k-mesh, spin-polarised): 32 s on 16 vCPUs (AMD EPYC).", "Our DFT code, r²SCAN single point with electric field gradients (6 atoms, 13×13×13 k-mesh, spin-polarised): 51 s on 4 vCPUs (AMD EPYC).", "Our DFT code, r²SCAN single point (6 atoms, 10×10×10 k-mesh, spin-polarised): 35 s on 4 vCPUs (AMD EPYC).", "Together these used 14 vCPU-minutes."]}}